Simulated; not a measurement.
{"formula": "Rb3Ca2PaO6", "space_group": "C2/m", "property": "refractive index and optical absorption", "method": {"name": "r²SCAN by independent particles, moved to HSE06's gap, without excitons, local fields, phonons or spin–orbit coupling", "program": "dft", "known_error": "In our tests on 54 crystals with direct gaps over 1.2 eV, it missed the refractive index measured below the gap by 3% on average, while Abbe numbers were about a quarter too high, and absorption near the edge was often only half the measured."}, "notes": ["If p, d or f levels of Pa form a band edge, spin–orbit coupling mixes them, which can brighten a weak or forbidden transition, though not one that parity forbids, and can shrink the spread between polarisations. r²SCAN misplaces the f levels of Pa, so the transitions from or to them are unreliable.", "The onsets share the error of HSE06's gap. In our three tests on gaps that end in an empty f level, HSE06 without spin–orbit coupling lay 0 to 1.1 eV above the measured optical gap.", "Coordinates of k are in the reciprocal axes of the conventional cell.", "The remaining notes are on the crystal's structure and ground state.", "Few compounds of Pa have been made, so a missing competing phase is likelier than usual.", "Where empty 5f levels set the gap, that in r²SCAN can be far narrower than a hybrid functional's, and we haven't tested it against measurement.", "With spin–orbit coupling a gap in r²SCAN is usually too narrow, so it needn't be nearer the real one than the gap without."], "caution": "Some of these results are doubtful; see the notes after them.", "structure": {"cell": {"a": 6.106, "b": 10.573, "c": 6.795, "beta": 107.31}, "sites": [["Rb", "2a", 0, 0, 0], ["Rb", "4g", 0, 0.3267, 0], ["Ca", "4h", 0, 0.1664, 0.5], ["Pa", "2d", 0, 0.5, 0.5], ["O", "4i", 0.2529, 0, 0.6807], ["O", "8j", 0.2134, 0.3462, 0.6782]], "relaxed_in": "r²SCAN", "starting_structure": "a calculated one from the Alexandria database"}, "values": {"refractive_index_at_long_wavelengths": 1.79, "electronic_permittivity": 3.19, "refractive_index_at_589_nm": 1.81, "refractive_index_at_589_nm_by_polarisation": {"perpendicular to the ab plane": 1.78, "along b": 1.82, "along a": 1.82}, "birefringence_at_long_wavelengths": 0.039, "birefringence_at_589_nm": 0.041, "abbe_number": 46, "onset_of_direct_absorption_at_1_per_μm_eV": 5.4, "onset_above_band_gap_eV": 0.1, "onset_of_direct_absorption_at_10_per_μm_eV": 6.27, "direct_absorption_at_589_nm_per_μm": 0, "efficiency_of_an_ideal_solar_cell_0.5_μm_thick_by_direct_absorption_percent": 0.0}, "ground_state": {"method": "r²SCAN", "program": "dft", "energy_above_hull_meV_per_atom": 0, "magnetic_order": "none"}, "notes_on_the_results": {"notes": ["Every transition is moved up by 1.48 eV, which makes the least direct gap 5.38 eV, as in HSE06. The band gap in HSE06 is 5.30 eV, and without phonons nothing is absorbed between the two.", "The transition across r²SCAN's least direct gap, at a point near k = (0.17, 1, −0.2), is weak: its Kane energy 2|p|²/m is 0.02 eV, as a mean over polarisations. The first transition at that point whose mean Kane energy is 1 eV or more lies 2.93 eV higher.", "Some polarisation reaches 1 per μm at 5.39 eV, and at 6.04 eV all of them do, a spread of 0.65 eV. The first polarisation lies along b and the last nearly perpendicular to the ab plane, 90° apart. In between, the strongest absorption falls back to 0.53 per μm, at 5.84 eV.", "Up to 12 eV, the mean ε₂, smoothed by 0.1 eV, has peaks of 2.5 at 6.8 eV, 2.6 at 7.4 eV, 3.6 at 8.4 eV and 4.0 at 11.1 eV.", "Spin–orbit coupling, which is left out, narrows the least direct gap by 0.25 eV, and may move the onsets by as much."]}, "run_times": {"this_property": ["HSE06 single point with band energies (12 atoms, 3×3×3 k-mesh, bands at 8 k-points): 2.0 min on 16 vCPUs (Intel Xeon).", "r²SCAN single point with independent-particle optics (12 atoms, 100 k-points, 113 bands, k·p interpolation between the k-points): 2.0 min on 4 vCPUs (Intel Xeon).", "r²SCAN single point with independent-particle optics (12 atoms, 100 k-points, 1 k-point for the optics, 46 empty bands): 34 s on 4 vCPUs (Intel Xeon).", "Together these used 43 vCPU-minutes."]}}